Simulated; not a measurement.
{"case": "H as an interstitial at the interface of Ge on Si₀.₂₅Ge₀.₇₅(001)", "method": "The results below are calculated by density functional theory, and not measured. Each follows the name of its functional. The learned potential PET-MAD relaxed 175 starting structures. From its lowest, the roomiest holes and displacements of the best, r²SCAN in our DFT code (PAW, 500 eV, Gaussian smearing of 0.1 eV) relaxed 33 to 0.02 eV/Å on a shifted 3×3 k-mesh, and gave the listed sites' values on 7×7. The cell keeps the clean superlattice's size. HSE06, also in our DFT code, ran on the whole cell at r²SCAN's structures. Its value is its difference from r²SCAN on 2×2, added to r²SCAN's. Taking that on 2×2 with another shift instead moves the energies and shifts that are given by up to 0.06 eV. Band edges are the bulk crystal's in the same functional, placed in the cell by the potential at its atoms. A site has spin only where a moment is given, but HSE06 also allows it on the others that have no wide gap. Nothing has spin–orbit coupling.", "check_against_measurements": "Eight partition energies, of B, P and As between Si or Ge and SiGe and of Be and Zn at junctions on GaAs and InP, were compared with values worked out from measured concentrations, after scaling to the measured alloy where that differed. r²SCAN had the preferred side right in all eight and missed them by 0.05 eV (root mean square), and HSE06 by 0.07 eV, against 0.12 eV for guessing no preference. Arsenic was tested only against Ge, and the values on Si are means over two ordered alloys, of which that with 25% Ge gave P no preference. No measurement tested the segregation energies to the interface itself, the shifts, the offsets, any interstitial, any other dopant or host, or any other sort of junction.", "numerical_checks": "In 13 cases at such junctions, r²SCAN single points in VASP came within 0.02 eV of our DFT code's for one segregation energy each and any shift, and a finer k-mesh moved those by up to 0.02 eV. A longer search found no lower site for that energy. In eight more, with Li, Na, Cu, Br, Tl, Pb, Sc and Cd, r²SCAN in VASP came within 0.03 eV.", "limits": "This is one ordered interface at 0 K, with one dopant atom in each cell. It has no steps, dislocations, vacancies, clusters or second phases, which can dominate a real sample, and nothing tests whether so much of the dopant would dissolve.", "interface": "Calculated figures here are r²SCAN's, unless another method is named. The cell is a coherent (001) superlattice of 28 Å of Si₀.₂₅Ge₀.₇₅ and 29 Å of Ge, in the diamond structure, at r²SCAN's lattice constant of Si₀.₂₅Ge₀.₇₅ (a = 5.610 Å). The Ge is compressed by 1.2% in the plane. The Si₀.₂₅Ge₀.₇₅ is an ordered stand-in for the random alloy, in which every atom has one Si and three Ge neighbours. Its planes come in pairs, alternately of pure Ge and half Si, and it ends at both faces in one plane of pure Ge. The atoms and the period were relaxed in r²SCAN from the ideal lattice's sites. No intermixed or stepped interface was tried, and there are no dislocations.", "definitions": "The segregation energy is that of the cell with H on the lowest site found at the interface, less that with it on the lowest found in one side's interior, both as an interstitial. It is negative where the dopant prefers the interface, which reaches from about 2.8 Å under the boundary to 2.9 Å over it. The boundary is the height at which Si₀.₂₅Ge₀.₇₅, below, meets Ge. The energies in sites count from that lowest site at the interface. Every cell is neutral and has one dopant, so in an interior too the dopants form a sheet. Its carriers can pass to the other side, 1 to 2 nm away, so that reference isn't a bulk crystal's at a set Fermi level. The shift is the rise that the dopant gives to the bands of Ge against those of Si₀.₂₅Ge₀.₇₅, from the electrostatic potential at each side's deep atoms, followed along its slope to the boundary. Only one of the cell's two interfaces is doped. An offset is the edge of Ge less that of Si₀.₂₅Ge₀.₇₅. H was also tried in place of Ge or Si, with DFT only where the potential put that near the lowest. Sites that replace different atoms are compared at the chemical potentials that the crystals SiGe₃ and Ge set.", "warnings": ["There is no value at a lower density, so how far the results are from a lone dopant's is untested.", "The alloy is one ordered arrangement. In r²SCAN two such alloys on Si departed from a steady trend with Ge by about 0.1 eV in the conduction offset and 0.06 eV in donors' energies, so smaller values needn't have a random alloy's sign."], "dopant_density_in_1e14_per_cm2": 1.59, "segregation_energy_eV": {"from the interior of Si₀.₂₅Ge₀.₇₅": {"r2SCAN": 0.07, "HSE06": 0.11}, "from the interior of Ge": {"r2SCAN": -0.07, "HSE06": -0.06}}, "band_offset_shift_eV": {"r2SCAN": null, "HSE06": null}, "lowest_site_at_the_interface": {"relaxed_in": "r2SCAN", "place": "the interface", "sort": "as an interstitial", "height_over_the_boundary_A": -2.8, "neighbours": "2 Ge at 1.66 Å"}, "partition_energy_eV": {"inside Ge less inside Si₀.₂₅Ge₀.₇₅": {"r2SCAN": 0.14, "HSE06": 0.17}}, "band_offsets_eV": {"r2SCAN": {"clean": {"valence": 0.2, "conduction": 0.07}}, "HSE06": {"clean": {"valence": 0.21, "conduction": 0.06}}}, "sites": [{"relaxed_in": "r2SCAN", "place": "the interior of Si₀.₂₅Ge₀.₇₅", "sort": "as an interstitial", "height_over_the_boundary_A": -15.9, "neighbours": "1 Si at 1.57 Å", "moment_muB": {"r2SCAN": 0.6}, "counts_as_the_interface": false, "energy_eV": {"r2SCAN": -0.07, "HSE06": -0.11}}, {"relaxed_in": "r2SCAN", "place": "the interior of Si₀.₂₅Ge₀.₇₅", "sort": "as an interstitial", "height_over_the_boundary_A": -15.4, "neighbours": "1 Si at 1.61 Å and 1 Ge at 1.69 Å", "counts_as_the_interface": false, "energy_eV": {"r2SCAN": -0.02}}, {"relaxed_in": "r2SCAN", "place": "the interface", "sort": "as an interstitial", "height_over_the_boundary_A": -2.8, "neighbours": "2 Si at 1.63 to 1.64 Å", "counts_as_the_interface": true, "energy_eV": {"r2SCAN": 0.02}, "band_offset_shift_eV": {"r2SCAN": null}}, {"relaxed_in": "r2SCAN", "place": "the interface", "sort": "as an interstitial", "height_over_the_boundary_A": -2.8, "neighbours": "2 Ge at 1.66 Å", "counts_as_the_interface": true, "energy_eV": {"r2SCAN": 0.0, "HSE06": 0.0}, "band_offset_shift_eV": {"r2SCAN": null, "HSE06": null}}, {"relaxed_in": "r2SCAN", "place": "the interface", "sort": "as an interstitial", "height_over_the_boundary_A": -1.5, "neighbours": "1 Si at 1.61 Å and 1 Ge at 1.70 Å", "counts_as_the_interface": true, "energy_eV": {"r2SCAN": 0.0, "HSE06": 0.0}, "band_offset_shift_eV": {"r2SCAN": null, "HSE06": null}}, {"relaxed_in": "r2SCAN", "place": "the interface", "sort": "as an interstitial", "height_over_the_boundary_A": -1.4, "neighbours": "2 Ge at 1.67 Å", "counts_as_the_interface": true, "energy_eV": {"r2SCAN": 0.02}, "band_offset_shift_eV": {"r2SCAN": null}}, {"relaxed_in": "r2SCAN", "place": "the interior of Ge", "sort": "as an interstitial", "height_over_the_boundary_A": 12.9, "neighbours": "2 Ge at 1.66 to 1.67 Å", "counts_as_the_interface": false, "energy_eV": {"r2SCAN": 0.07, "HSE06": 0.06}}, {"relaxed_in": "r2SCAN", "place": "the interior of Ge", "sort": "as an interstitial", "height_over_the_boundary_A": 15.3, "neighbours": "1 Ge at 1.64 Å", "moment_muB": {"r2SCAN": 0.7}, "counts_as_the_interface": false, "energy_eV": {"r2SCAN": 0.16}}], "change_in_an_electrons_potential_energy": {"about": "In r²SCAN, with the dopant on that lowest site: the median over the other atoms in slices of 4 Å, against the deep atoms of Si₀.₂₅Ge₀.₇₅.", "height_over_the_boundary_A": [-26, -22, -18, -14, -11, -6, -2, 2, 6, 10, 14, 18, 22, 26], "eV": [0.02, 0.02, 0.02, 0.01, -0.02, -0.09, -0.14, -0.09, -0.04, -0.02, -0.01, 0.0, 0.01, 0.02]}, "why_null": ["For r²SCAN's shift, HSE06's shift and a shift in sites: the doped cell has a partly filled band or bent bands, so that the shift depends on where it's read."], "structures": {"about": "Cartesian positions in Å, both relaxed in r²SCAN. The doped one has the lowest site at the interface, and began from PET-MAD's relaxed structure. Atoms count from 1.", "cell": [[7.9337, 0.0, 0.0], [0.0, 7.9337, 0.0], [0.0, 0.0, 56.6369]], "boundary_z": 28.04, "clean": ["Ge 3.970 2.015 0.713", "Ge 0.004 5.982 0.713", "Ge 3.971 5.920 0.713", "Ge 0.004 1.953 0.713", "Si 0.030 0.001 2.122", "Si 3.997 3.967 2.122", "Ge 3.938 0.001 2.108", "Ge -0.028 3.967 2.108", "Si 1.968 0.000 3.495", "Si 5.935 3.967 3.495", "Ge 5.970 0.001 3.479", "Ge 2.004 3.967 3.479", "Ge 1.986 1.965 4.889", "Ge 5.952 5.932 4.889", "Ge 1.985 5.969 4.889", "Ge 5.952 2.003 4.889", "Ge 3.969 2.007 6.322", "Ge 0.002 5.974 6.322", "Ge 3.969 5.927 6.322", "Ge 0.002 1.960 6.322", "Si 0.023 0.000 7.724", "Si 3.990 3.967 7.724", "Ge 3.944 0.000 7.723", "Ge -0.023 3.967 7.723", "Si 1.964 0.000 9.097", "Si 5.931 3.967 9.097", "Ge 5.973 0.000 9.094", "Ge 2.006 3.967 9.094", "Ge 1.984 1.962 10.497", "Ge 5.951 5.929 10.497", "Ge 1.984 5.972 10.497", "Ge 5.950 2.005 10.497", "Ge 3.967 2.005 11.931", "Ge 0.001 5.972 11.931", "Ge 3.967 5.928 11.930", "Ge 0.000 1.961 11.930", "Si 0.020 0.000 13.332", "Si 3.988 3.967 13.331", "Ge 3.945 0.000 13.333", "Ge -0.022 3.967 13.333", "Si 1.962 0.000 14.704", "Si 5.929 3.967 14.705", "Ge 5.972 -0.001 14.704", "Ge 2.006 3.966 14.704", "Ge 1.983 1.961 16.106", "Ge 5.949 5.928 16.106", "Ge 1.982 5.972 16.105", "Ge 5.949 2.005 16.106", "Ge 3.966 2.004 17.539", "Ge -0.001 5.971 17.539", "Ge 3.966 5.928 17.539", "Ge -0.001 1.961 17.539", "Si 0.019 0.000 18.939", "Si 3.986 3.966 18.939", "Ge 3.944 -0.001 18.942", "Ge -0.023 3.966 18.942", "Si 1.960 -0.001 20.312", "Si 5.927 3.966 20.312", "Ge 5.972 -0.001 20.313", "Ge 2.005 3.966 20.313", "Ge 1.981 1.960 21.714", "Ge 5.948 5.926 21.714", "Ge 1.981 5.973 21.714", "Ge 5.948 2.006 21.714", "Ge 3.964 2.002 23.147", "Ge -0.003 5.969 23.147", "Ge 3.964 5.931 23.147", "Ge -0.003 1.964 23.147", "Si 0.015 0.000 24.541", "Si 3.982 3.966 24.541", "Ge 3.946 -0.001 24.557", "Ge -0.021 3.966 24.557", "Si 1.952 -0.001 25.914", "Si 5.919 3.966 25.914", "Ge 5.978 -0.001 25.928", "Ge 2.011 3.966 25.929", "Ge 1.978 1.952 27.324", "Ge 5.945 5.919 27.324", "Ge 1.978 5.980 27.323", "Ge 5.945 2.013 27.323", "Ge 3.962 1.975 28.755", "Ge -0.005 5.942 28.755", "Ge 3.962 5.959 28.755", "Ge -0.005 1.992 28.755", "Ge -0.013 0.000 30.176", "Ge 3.954 3.967 30.176", "Ge 3.972 0.000 30.192", "Ge 0.005 3.967 30.192", "Ge 1.976 0.000 31.605", "Ge 5.943 3.967 31.606", "Ge 5.951 0.000 31.622", "Ge 1.984 3.967 31.621", "Ge 1.980 1.980 33.043", "Ge 5.947 5.946 33.044", "Ge 1.980 5.954 33.043", "Ge 5.947 1.987 33.043", "Ge 3.964 1.982 34.473", "Ge -0.003 5.949 34.473", "Ge 3.964 5.952 34.473", "Ge -0.003 1.985 34.473", "Ge -0.004 0.001 35.902", "Ge 3.963 3.967 35.901", "Ge 3.966 0.000 35.904", "Ge -0.001 3.967 35.904", "Ge 1.981 0.000 37.332", "Ge 5.948 3.967 37.331", "Ge 5.949 0.000 37.334", "Ge 1.982 3.967 37.334", "Ge 1.982 1.983 38.762", "Ge 5.948 5.950 38.762", "Ge 1.981 5.951 38.762", "Ge 5.948 1.984 38.762", "Ge 3.965 1.984 40.192", "Ge -0.002 5.950 40.192", "Ge 3.965 5.951 40.192", "Ge -0.002 1.984 40.192", "Ge -0.001 0.000 41.621", "Ge 3.966 3.967 41.622", "Ge 3.966 0.000 41.622", "Ge -0.001 3.967 41.622", "Ge 1.983 0.001 43.051", "Ge 5.950 3.967 43.052", "Ge 5.950 0.001 43.051", "Ge 1.983 3.968 43.051", "Ge 1.983 1.985 44.481", "Ge 5.950 5.951 44.481", "Ge 1.983 5.951 44.481", "Ge 5.950 1.984 44.481", "Ge 3.966 1.984 45.911", "Ge 0.000 5.951 45.911", "Ge 3.966 5.950 45.911", "Ge 0.000 1.983 45.911", "Ge 0.001 0.000 47.342", "Ge 3.968 3.967 47.342", "Ge 3.966 0.001 47.340", "Ge 0.000 3.967 47.340", "Ge 1.985 0.001 48.772", "Ge 5.952 3.968 48.772", "Ge 5.949 0.001 48.769", "Ge 1.983 3.968 48.769", "Ge 1.984 1.986 50.200", "Ge 5.951 5.953 50.200", "Ge 1.985 5.950 50.200", "Ge 5.951 1.983 50.200", "Ge 3.968 1.988 51.630", "Ge 0.001 5.955 51.630", "Ge 3.968 5.947 51.630", "Ge 0.001 1.980 51.630", "Ge 0.006 0.001 53.068", "Ge 3.972 3.967 53.068", "Ge 3.965 0.000 53.051", "Ge -0.002 3.968 53.052", "Ge 1.995 0.001 54.497", "Ge 5.961 3.967 54.498", "Ge 5.944 0.001 54.481", "Ge 1.976 3.968 54.481", "Ge 1.987 1.993 55.918", "Ge 5.954 5.960 55.918", "Ge 1.987 5.942 55.918", "Ge 5.954 1.975 55.918"], "doped": ["Ge 4.056 2.039 0.626", "Ge 0.090 6.006 0.626", "Ge 4.056 5.944 0.626", "Ge 0.090 1.978 0.626", "Si 0.112 0.025 2.032", "Si 4.078 3.992 2.033", "Ge 4.019 0.025 2.018", "Ge 0.052 3.992 2.018", "Si 2.047 0.025 3.403", "Si 6.014 3.991 3.402", "Ge 6.049 0.025 3.386", "Ge 2.083 3.991 3.387", "Ge 2.059 1.989 4.794", "Ge 6.026 5.957 4.793", "Ge 2.059 5.994 4.794", "Ge 6.026 2.026 4.793", "Ge 4.041 2.031 6.224", "Ge 0.073 5.999 6.223", "Ge 4.041 5.952 6.224", "Ge 0.073 1.984 6.223", "Si 0.090 0.024 7.623", "Si 4.057 3.991 7.623", "Ge 4.012 0.024 7.623", "Ge 0.043 3.991 7.620", "Si 2.029 0.024 8.993", "Si 5.996 3.991 8.993", "Ge 6.039 0.024 8.991", "Ge 2.070 3.991 8.987", "Ge 2.043 1.988 10.388", "Ge 6.011 5.952 10.391", "Ge 2.043 5.994 10.388", "Ge 6.011 2.030 10.391", "Ge 4.024 2.032 11.819", "Ge 0.060 5.996 11.822", "Ge 4.024 5.950 11.819", "Ge 0.060 1.986 11.822", "Si 0.075 0.024 13.219", "Si 4.042 3.991 13.221", "Ge 3.992 0.024 13.212", "Ge 0.033 3.991 13.224", "Si 2.015 0.024 14.590", "Si 5.982 3.991 14.591", "Ge 6.018 0.024 14.575", "Ge 2.060 3.991 14.593", "Ge 2.033 1.984 15.992", "Ge 5.993 5.960 15.981", "Ge 2.033 5.999 15.992", "Ge 5.993 2.023 15.981", "Ge 4.017 2.027 17.424", "Ge 0.039 6.006 17.410", "Ge 4.017 5.954 17.424", "Ge 0.039 1.977 17.410", "Si 0.072 0.025 18.823", "Si 4.030 3.991 18.818", "Ge 3.997 0.024 18.830", "Ge -0.006 3.991 18.786", "Si 2.013 0.024 20.199", "Si 5.972 3.990 20.191", "Ge 6.028 0.024 20.201", "Ge 2.015 3.990 20.143", "Ge 2.009 2.009 21.567", "Ge 6.011 5.948 21.601", "Ge 2.008 5.973 21.566", "Ge 6.012 2.033 21.601", "Ge 3.995 2.088 22.979", "Ge 0.057 5.984 23.046", "Ge 3.994 5.894 22.978", "Ge 0.058 1.997 23.047", "Si 0.145 0.023 24.427", "Si 4.069 3.991 24.460", "Ge 3.683 0.024 24.204", "Ge 0.073 3.991 24.464", "Si 1.989 0.023 25.850", "Si 6.026 3.990 25.826", "Ge 6.414 0.021 26.100", "Ge 2.108 3.990 25.846", "Ge 2.111 1.984 27.249", "Ge 6.112 5.883 27.321", "Ge 2.112 5.996 27.248", "Ge 6.111 2.094 27.319", "Ge 4.093 1.999 28.692", "Ge 0.165 5.942 28.730", "Ge 4.092 5.982 28.694", "Ge 0.162 2.042 28.730", "Ge 0.128 0.025 30.118", "Ge 4.100 3.990 30.122", "Ge 4.107 0.024 30.131", "Ge 0.186 3.992 30.190", "Ge 2.116 0.024 31.552", "Ge 6.091 3.991 31.555", "Ge 6.089 0.024 31.561", "Ge 2.157 3.990 31.605", "Ge 2.133 1.995 33.003", "Ge 6.088 5.973 32.988", "Ge 2.133 5.986 33.001", "Ge 6.088 2.009 32.987", "Ge 4.113 1.999 34.428", "Ge 0.138 5.975 34.416", "Ge 4.112 5.983 34.428", "Ge 0.138 2.007 34.417", "Ge 0.135 0.024 35.847", "Ge 4.102 3.991 35.846", "Ge 4.111 0.024 35.863", "Ge 0.135 3.991 35.845", "Ge 2.117 0.024 37.276", "Ge 6.085 3.991 37.274", "Ge 6.092 0.024 37.285", "Ge 2.117 3.991 37.274", "Ge 2.113 2.008 38.703", "Ge 6.083 5.972 38.707", "Ge 2.113 5.974 38.703", "Ge 6.083 2.010 38.706", "Ge 4.095 2.008 40.131", "Ge 0.130 5.973 40.134", "Ge 4.095 5.974 40.131", "Ge 0.130 2.010 40.134", "Ge 0.124 0.024 41.560", "Ge 4.090 3.991 41.560", "Ge 4.090 0.024 41.558", "Ge 0.125 3.991 41.563", "Ge 2.106 0.024 42.987", "Ge 6.072 3.991 42.988", "Ge 6.072 0.024 42.987", "Ge 2.107 3.991 42.989", "Ge 2.101 2.008 44.416", "Ge 6.067 5.975 44.415", "Ge 2.101 5.975 44.416", "Ge 6.067 2.007 44.415", "Ge 4.083 2.008 45.843", "Ge 0.115 5.976 45.843", "Ge 4.083 5.975 45.843", "Ge 0.115 2.007 45.843", "Ge 0.111 0.025 47.272", "Ge 4.078 3.992 47.272", "Ge 4.077 0.025 47.270", "Ge 0.110 3.992 47.269", "Ge 2.094 0.025 48.699", "Ge 6.061 3.992 48.699", "Ge 6.058 0.025 48.697", "Ge 2.091 3.992 48.696", "Ge 2.087 2.010 50.125", "Ge 6.054 5.977 50.126", "Ge 2.087 5.973 50.125", "Ge 6.054 2.007 50.126", "Ge 4.069 2.012 51.553", "Ge 0.102 5.979 51.553", "Ge 4.069 5.971 51.553", "Ge 0.102 2.004 51.553", "Ge 0.101 0.025 52.989", "Ge 4.068 3.992 52.989", "Ge 4.060 0.025 52.972", "Ge 0.093 3.992 52.972", "Ge 2.088 0.025 54.416", "Ge 6.055 3.992 54.416", "Ge 6.037 0.025 54.399", "Ge 2.070 3.992 54.399", "Ge 2.074 2.017 55.834", "Ge 6.041 5.984 55.834", "Ge 2.074 5.966 55.834", "Ge 6.041 1.999 55.834", "H 5.022 0.027 25.189"]}, "run_times": ["r²SCAN relaxation in our DFT code, 28 runs (160 to 161 atoms): 164 to 1,132 s each on 16 vCPUs (AMD EPYC).", "search of the dopant's sites with the learned potential PET-MAD (160 atoms): 612 s on 16 vCPUs (AMD EPYC).", "r²SCAN single point in our DFT code, 12 runs (2 to 161 atoms): 6 to 355 s each on 16 vCPUs (AMD EPYC).", "r²SCAN relaxation in our DFT code, 6 runs (161 atoms): 645 to 871 s each on 32 vCPUs (AMD EPYC, Intel Xeon).", "r²SCAN single point in our DFT code, 2 runs (161 atoms): 384 to 422 s each on 60 vCPUs (AMD EPYC, Intel Xeon).", "r²SCAN single point in our DFT code, 13 runs (160 to 161 atoms): 191 to 358 s each on 32 vCPUs (AMD EPYC).", "HSE06 single point in our DFT code, 2 runs (160 atoms): 149 to 204 s each on 32 vCPUs (AMD EPYC).", "HSE06 single point in our DFT code, 8 runs (161 atoms): 280 to 586 s each on 60 vCPUs (AMD EPYC, Intel Xeon).", "r²SCAN band edges of a bulk crystal in our DFT code, 4 runs (2 to 8 atoms): 4 to 10 s each on 16 vCPUs (AMD EPYC).", "HSE06 band edges of a bulk crystal in our DFT code, 2 runs (2 to 8 atoms): 7 to 23 s each on 16 vCPUs (AMD EPYC)."]}